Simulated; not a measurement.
{"formula": "Cu2MgGeSe4", "space_group": "I-42m", "property": "phonon spectrum", "method": {"name": "harmonic phonons by finite displacements in r²SCAN", "program": "The DFT code for the forces and phonopy 4.13 for the interpolation, with our own scripts for the force constants and sums", "known_error": "In our tests of r²SCAN on insulators without moments, the highest optical frequency at Γ, without any longitudinal shift, was typically 1.3% from the measured one (91 crystals) and the entropy at 298 K 1.2% (62), with nine in ten within about 6 and 4%, but one soft polar mode was 30% too low."}, "notes": ["The force constants are from frozen waves at 4 distinct wavevectors, on a superlattice that is at least 11 Å across.", "The LO–TO splitting is from Born charges and ε∞ found by perturbation theory with r²SCAN.", "The optical frequencies at Γ are without the shift of the longitudinal modes.", "The sums over the modes are given whether or not the crystal survives to each temperature, and leave out anharmonicity and thermal expansion.", "An instability between the calculated wavevectors could be missed, as could a weak one to a uniform strain.", "The Debye temperature is that of a Debye spectrum with the same mean frequency, and can lie far from the usual one, which rests on the sound waves.", "The dispersion's lines are in the reciprocal axes of the conventional cell, and run from Γ up to the wave that doubles the primitive cell. A point with * is interpolated, which is least sure for the lowest branches, and can make a real mode imaginary. At ζ = 0 the longitudinal modes have their shift for that direction.", "Wavevectors q are in the reciprocal axes of the conventional cell.", "The remaining notes are on the crystal's structure and ground state.", "r²SCAN puts Cu's and Ag's filled d levels too high, so such a compound's gap is typically 0.6 to 1.1 eV too narrow, and can close."], "structure": {"cell": {"a": 5.72, "c": 11.06}, "sites": [["Cu", "4d", 0, 0.5, 0.25], ["Mg", "2a", 0, 0, 0], ["Ge", "2b", 0, 0, 0.5], ["Se", "8i", 0.2357, 0.2357, 0.3678]], "relaxed_in": "r²SCAN", "starting_structure": "a calculated one, made by putting other elements into a structure from the Materials Project or the Crystallography Open Database and relaxing it with the learned potential PET-OMat"}, "values": {"has_imaginary_modes": false, "highest_frequency_cm-1": 305, "optical_frequencies_at_gamma_cm-1": [60, 60, 68, 92, 92, 105, 146, 166, 166, 172, 173, 187, 187, 191, 204, 251, 251, 257, 267, 267, 290], "highest_longitudinal_frequency_at_gamma_cm-1": 303, "frequencies_at_zone_boundary_cm-1": {"q = (1/2, 1/2, 0)": [43, 51, 55, 56, 58, 68, 78, 86, 139, 142, 147, 149, 179, 185, 190, 195, 195, 196, 254, 256, 268, 269, 273, 285], "q = (1/2, 0, 1/2)": [49, 56, 61, 65, 78, 81, 86, 110, 115, 136, 143, 153, 166, 183, 185, 191, 198, 198, 254, 256, 261, 268, 278, 285], "q = (0, 0, 1)": [50, 50, 55, 66, 66, 77, 77, 87, 106, 112, 165, 165, 177, 189, 189, 190, 192, 195, 254, 254, 256, 274, 274, 305]}, "dispersion_cm-1": {"(ζ, 0, 0)": {"ζ = 0": [0, 0, 0, 60, 60, 68, 92, 92, 105, 146, 166, 167, 172, 173, 187, 191, 191, 204, 251, 256, 257, 267, 287, 290], "ζ = 1/4*": [32, 39, 55, 60, 67, 74, 87, 88, 109, 147, 156, 158, 169, 179, 188, 189, 195, 203, 252, 256, 258, 269, 282, 287], "ζ = 1/2*": [52, 54, 62, 63, 79, 81, 84, 110, 114, 138, 139, 155, 165, 184, 185, 191, 196, 199, 255, 258, 260, 269, 277, 285], "ζ = 3/4*": [51, 57, 57, 69, 71, 79, 80, 96, 114, 118, 155, 163, 173, 186, 188, 192, 193, 194, 255, 256, 257, 271, 279, 293], "ζ = 1": [50, 50, 55, 66, 66, 77, 77, 87, 106, 112, 165, 165, 177, 189, 189, 190, 192, 195, 254, 254, 256, 274, 274, 305]}, "(ζ, ζ, 0)": {"ζ = 0": [0, 0, 0, 60, 60, 68, 92, 92, 105, 146, 166, 167, 172, 173, 187, 191, 191, 204, 251, 256, 257, 267, 287, 290], "ζ = 1/8*": [20, 26, 44, 62, 65, 67, 89, 90, 108, 147, 161, 161, 171, 177, 188, 190, 194, 203, 252, 255, 258, 268, 284, 289], "ζ = 1/4*": [35, 50, 63, 65, 66, 76, 78, 86, 115, 147, 152, 153, 171, 181, 189, 190, 196, 201, 254, 257, 259, 270, 279, 285], "ζ = 3/8*": [44, 55, 59, 62, 65, 68, 75, 86, 128, 144, 148, 152, 175, 184, 189, 192, 197, 198, 255, 255, 265, 272, 274, 283], "ζ = 1/2": [43, 51, 55, 56, 58, 68, 78, 86, 139, 142, 147, 149, 179, 185, 190, 195, 195, 196, 254, 256, 268, 269, 273, 285]}, "(0, 0, ζ)": {"ζ = 0": [0, 0, 0, 60, 60, 68, 92, 92, 105, 148, 166, 166, 172, 173, 187, 187, 191, 204, 251, 251, 260, 267, 267, 303], "ζ = 1/4*": [17, 17, 30, 61, 61, 66, 91, 91, 102, 146, 166, 166, 174, 175, 188, 188, 190, 203, 252, 252, 260, 268, 268, 303], "ζ = 1/2*": [33, 33, 60, 62, 62, 62, 86, 86, 96, 139, 166, 166, 177, 179, 188, 188, 191, 201, 253, 253, 258, 270, 270, 304], "ζ = 3/4*": [45, 45, 57, 64, 64, 81, 81, 86, 90, 127, 165, 165, 177, 185, 189, 189, 194, 196, 254, 254, 256, 272, 272, 304], "ζ = 1": [50, 50, 55, 66, 66, 77, 77, 87, 106, 112, 165, 165, 177, 189, 189, 190, 192, 195, 254, 254, 256, 274, 274, 305]}}, "density_of_states": {"bin_width_cm-1": 20, "percent_of_modes": [0, 1, 10, 14, 7, 3, 4, 9, 6, 19, 1, 0, 10, 11, 4, 0]}, "mean_frequency_cm-1": 160, "mean_frequency_by_element_cm-1": {"Cu": 118, "Mg": 236, "Ge": 192, "Se": 153}, "debye_temperature_of_the_mean_frequency_K": 306, "widest_gap_cm-1": 47, "branch_groups": [{"branches": 18, "range_cm-1": [0, 204], "kinetic_energy_percent": {"Se": 56, "Cu": 33}}, {"branches": 6, "range_cm-1": [251, 305], "kinetic_energy_percent": {"Mg": 39, "Se": 31, "Ge": 30}}], "zero_point_energy_meV_per_atom": 29.7, "vibrational_free_energy_meV_per_atom": {"50 K": 29, "100 K": 24, "200 K": 3, "298 K": -30, "600 K": -172, "1000 K": -420}, "vibrational_entropy_J_per_K_mol_atoms": {"50 K": 5.0, "100 K": 13.5, "200 K": 27.0, "298 K": 36.1, "600 K": 53.0, "1000 K": 65.6}, "isochoric_heat_capacity_J_per_K_mol_atoms": {"50 K": 8.4, "100 K": 16.2, "200 K": 22.0, "298 K": 23.5, "600 K": 24.6, "1000 K": 24.8}, "isochoric_specific_heat_at_298_K_J_per_g_K": 0.348, "mean_on_site_force_constant_N_per_m": {"Cu": 63, "Mg": 88, "Ge": 190, "Se": 132}, "rms_displacement_along_one_axis_at_298_K_Å": {"Cu": 0.136, "Mg": 0.123, "Ge": 0.096, "Se": 0.105}, "rms_displacement_along_one_axis_at_0_K_Å": {"Cu": 0.054, "Mg": 0.062, "Ge": 0.042, "Se": 0.044}, "rms_displacement_by_axis_at_298_K_Å": {"Cu": {"c": 0.14, "perpendicular to c": 0.134}, "Mg": {"c": 0.134, "perpendicular to c": 0.118}, "Ge": {"c": 0.094, "perpendicular to c": 0.097}, "Se": {"c": 0.104, "perpendicular to c": 0.105}}}, "ground_state": {"method": "r²SCAN", "program": "dft", "energy_above_hull_meV_per_atom": 18, "magnetic_order": "none"}, "notes_on_the_results": {"notes": ["The zone's boundary is listed only where a wave doubles the cell. The softest mode there has 54% of its kinetic energy on Cu and 46% on Se, and moves the atoms mostly perpendicular to c. Cu moves furthest."]}, "run_times": {"this_property": ["r²SCAN single point (8 atoms, 288 k-points): 26 s on 4 vCPUs (AMD EPYC).", "r²SCAN single point, 34 runs: from 11 s (8 atoms, 288 k-points) to 43 s (16 atoms, 144 k-points) on 16 vCPUs (AMD EPYC), summing to 16 min.", "r²SCAN DFPT permittivity and Born charges with their ground state (8 atoms, 200 k-points, further k-points of its own for the field's response): 2.1 min on 4 vCPUs (Intel Xeon 6975P-C).", "phonopy, phonon spectrum and thermal properties from given force constants (8 atoms): 2 s on 4 vCPUs (Intel Xeon).", "phonopy, phonon density of states from given force constants (8 atoms): 2 s on 4 vCPUs (Intel Xeon).", "phonopy, phonon dispersion from given force constants (8 atoms): 1 s on 4 vCPUs (Intel Xeon).", "Together these used 4.5 vCPU-hours."]}}